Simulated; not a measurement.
{"subject": "Diffusion of one Au adatom on Pd(111)", "series": ["Adatoms on Pd(111), in which the adatom changes", "Au adatoms on metals' close-packed faces, in which the substrate's metal changes"], "substrate": "The cell has Pd₆₄ and one adatom, in 10.96 × 10.96 Å at 60°, and is 22.1 Å high. It was cut from the fcc crystal (a = 3.875 Å in PBEsol), with close-packed rows along x, and its lowest 32 atoms are held. The clean slab was relaxed in each semilocal method, also from one random shake, which found nothing lower by over 0.02 eV. No other reconstruction was tried, whatever the real face does.", "method": {"PBEsol": "Plane-wave PAW in the DFT code, with a cutoff of 420 eV (the middle of a smooth one), 3 × 3 k-points centred on Γ, Gaussian smearing of 0.15 eV extrapolated to zero, and a dipole correction. Sites and saddles were run without spin, unless a test of each found a lower magnetic state. Each site and saddle is converged to 0.03 eV/Å on DFT's own forces, and each saddle's DFT curvature along its path is negative or nearly zero, unless a doubt says otherwise. Forces had an SCF tolerance of 1e-6 eV an atom, which is looser than the default. Each energy had the default, and the program's search for lower electronic states. In a magnetic slab that search keeps the order of the slab's moments.", "r²SCAN+rVV10": "Converged in the same way at its own lattice constant (+0.4%), with a cutoff of 450 eV. Its points began at PBEsol's, and it had no search of its own for other sites or paths.", "RPBE": "Converged in the same way at its own lattice constant (+2.7%), with a cutoff of 420 eV. Its points began at PBEsol's, and it had no search of its own for other sites or paths.", "search": "The learned potential PET-MAD-S v1.6.0 and then PET-OMAD-S v1.0.0, corrected to this case's 9 PBEsol points, proposed the structures. From 6 unlike places it found 2 sites and traced 2 paths between sites, and 4 exchanges with one surface atom, of which DFT followed the lowest if it came within about 0.6 eV of the hops. Every energy here is DFT's, but which sites a saddle joins, and the stability of each point in other directions, rest on that corrected potential. An exchange that DFT didn't follow can still end far below the adatom's lowest site.", "left_out": "The energies have no zero-point or thermal part, and no spin–orbit coupling. The cell is neutral, and the surface has no defects but those named."}, "known_errors": ["Against 87 measured barriers on flat faces, mostly of metals, r²SCAN+rVV10's median error is 26% (0.08 eV), more often too high than too low, which misses our mark of 20%. Between cases that share an adatom or a substrate and differ by over 0.1 eV, it has the right order in 169 of 186 pairs, with a mean error of 47% of the mean difference. The measurements have errors too, and those of different laboratories sometimes differ severalfold. On the 67 that all three have, the median errors are 25% in r²SCAN+rVV10, 26% in PBEsol and 19% in RPBE.", "Against 26 measured adsorption energies of metal atoms, nearly all on metals, r²SCAN+rVV10's median error is 26% (0.53 eV; always guessing the measured median gives 15%), and it binds too strongly in 21. That misses our mark of 10%.", "A harder search from other starts, begun on another potential, was made for 24 random cases of this sort. It changed none of 31 barriers by over 0.03 eV, and 2 more had a value in only one of the searches. Rearranged structures are only met by chance, and it met one over 0.1 eV below the usual search's lowest in 1 of those cases. In one its lowest site was 1.6 eV (20%) higher.", "In 15 random cases on flat metals, two more layers with a finer k-mesh and more vacuum changed barriers by a mean of 0.01 eV (2% of their mean size) and at most 0.03 eV, and adsorption energies by a mean of 0.04 eV (1% or less of their mean size) and at most 0.14 eV. In 1 case the larger cell gave no barrier. In one more the two cells' lowest sites were unlike structures, 2.8 eV apart.", "In 11 random cases on flat metals, a wider cell changed barriers by a mean of 0.01 eV (3% of their mean size) and at most 0.07 eV, and adsorption energies by a mean of 0.04 eV (1% of their mean size) and at most 0.11 eV. In one more the two cells' lowest sites were unlike structures, 1.1 eV apart."], "meanings": "An adsorption energy is from the clean slab and the free atom, and is negative where the atom binds. A barrier for hopping is the highest saddle on the lowest route that was found from the adatom's lowest site to a copy of it, less that site's energy. A structure counts as rearranged, and not as a site, if an atom of the slab has left its place, or if the adatom lies over 2 Å below where it would touch the slab from above (by covalent radii).", "doubts": ["Some of these results are doubtful; see the notes after them."], "energies_eV": {"barrier for hopping, in the easiest direction": {"PBEsol": 0.137, "r²SCAN+rVV10": 0.132, "RPBE": 0.11}, "adsorption energy": {"PBEsol": -3.155, "r²SCAN+rVV10": -3.272, "RPBE": -2.239}}, "agreement_between_methods": ["The barrier for hopping spans 0.027 eV among these 3 methods, or 21% of their mean size.", "The adsorption energy spans 1.033 eV among these 3 methods, or 36% of their mean size.", "They agree on the sign of each energy that more than one of them gives."], "rates_per_second": {"about": "At 25, 100, 250 and 400 °C, for crossing one copy of that saddle from the site that its barrier counts from, by transition-state theory with no tunnelling or recrossing. Every method takes PBEsol's prefactors, which treat the adatom alone, on a held slab, as a quantum harmonic oscillator. The prefactors haven't been checked against measurements, and an error of 0.1 eV in a barrier changes a rate 49-fold at 25 °C and 5.6-fold at 400 °C.", "hopping, in the easiest direction": {"prefactor": "1.3e12, 1.3e12, 1.3e12, 1.3e12 (from vibrations of 1.7, 1.7 and 3.6 THz at the site, and 2.2 and 3.6 THz across the saddle)", "note": "The barrier is under 3 kT from 250 °C in r²SCAN+rVV10 and RPBE, and from 400 °C in PBEsol. The motion is then no longer by separate hops, and the rate is only a scale.", "PBEsol": "6.3e9, 1.8e10, 6.3e10, 1.2e11", "r²SCAN+rVV10": "7.7e9, 2.2e10, 7.0e10, 1.3e11", "RPBE": "1.8e10, 4.3e10, 1.1e11, 2.0e11", "fastest_over_slowest": "2.9, 2.3, 1.8, 1.6"}}, "routes_in_PBEsol": {"barrier for hopping, in the easiest direction": "Routes of this height span the whole plane. On the corrected potential one of them has 2 moves, of 1.6 and 1.6 Å, and advances by (-1.4, 2.4) Å."}, "sites_and_saddles_in_PBEsol": {"lowest site": {"place": "an fcc hollow (above no atom of the second layer)", "nearest_neighbours_A": "3 Pd at 2.63", "height_over_the_clean_slab's_outermost_atom_A": 2.04, "most_displaced_atom_of_the_slab": "Pd, by 0.07 Å", "adatom's_Bader_charge_e": -0.1, "adatom's_Hirshfeld_moment_muB": 0.0, "change_in_the_work_function_eV": -0.19, "atoms_around_the_adatom_A": "Au 0.00 0.00 0.00; Pd -1.43 -0.82 -2.05; Pd 1.43 -0.82 -2.05; Pd 0.00 1.65 -2.05; Pd 0.00 -3.16 -2.03; Pd -2.74 1.58 -2.03; Pd 2.74 1.58 -2.03"}, "saddle of the hop": {"energy_over_the_lowest_site_eV": 0.137, "place": "a bridge", "nearest_neighbours_A": "2 Pd at 2.57, 1 Pd at 2.98", "height_over_the_clean_slab's_outermost_atom_A": 2.05, "most_displaced_atom_of_the_slab": "Pd, by 0.12 Å", "adatom's_Bader_charge_e": -0.1, "adatom's_Hirshfeld_moment_muB": 0.0, "change_in_the_work_function_eV": -0.17, "adatom's_rough_share_of_the_motion_along_the_path": 0.96, "atoms_around_the_adatom_A": "Au 0.00 0.00 0.00; Pd 0.82 1.22 -2.11; Pd -0.65 -1.32 -2.11; Pd -1.94 1.12 -1.97; Pd 2.12 -1.22 -1.99; Pd -0.60 3.53 -2.04; Pd -3.36 -1.25 -2.04"}, "other site 1": {"energy_over_the_lowest_site_eV": 0.076, "place": "an hcp hollow (above an atom of the second layer)", "nearest_neighbours_A": "3 Pd at 2.64", "height_over_the_clean_slab's_outermost_atom_A": 2.08, "most_displaced_atom_of_the_slab": "Pd, by 0.05 Å", "adatom's_Bader_charge_e": -0.09, "adatom's_Hirshfeld_moment_muB": 0.0, "change_in_the_work_function_eV": -0.17, "atoms_around_the_adatom_A": "Au 0.00 0.00 0.00; Pd 1.41 0.81 -2.08; Pd 0.00 -1.63 -2.08; Pd -1.41 0.81 -2.08; Pd 2.75 -1.59 -2.07; Pd 0.00 3.17 -2.07; Pd -2.75 -1.59 -2.07"}}, "clean_surface": {"work_function_eV": {"PBEsol": 5.4, "r²SCAN+rVV10": 5.29, "RPBE": 5.04}, "top_layer's_d_band_centre_from_the_Fermi_level_eV": {"PBEsol": {"Pd": -1.79}}, "largest_Hirshfeld_moment_of_an_atom_muB": {"PBEsol": 0.0, "r²SCAN+rVV10": 0.5, "RPBE": 0.41}}, "free_atom": {"moment_muB": {"PBEsol": 1.0, "r²SCAN+rVV10": 1.0, "RPBE": 1.0}}, "notes_on_the_results": {"doubts": ["The clean slab is magnetic in r²SCAN+rVV10 (up to 0.50 μB on an atom) and RPBE (up to 0.41 μB on an atom), but not in PBEsol. That magnetism may be an error of the functional, which its values then carry."]}, "run_times": ["r²SCAN+rVV10 relaxation of a bulk metal in the DFT code (1 atoms): 9 s on 8 vCPUs (AMD EPYC).", "r²SCAN+rVV10 relaxation of a clean slab (64 atoms): 696 s on 16 vCPUs (AMD EPYC).", "PBEsol relaxation of a bulk metal in the DFT code (1 atoms): 7 s on 8 vCPUs (AMD EPYC).", "PBEsol relaxation of a clean slab, 2 runs (64 atoms): 76 to 222 s each on 16 vCPUs (AMD EPYC).", "search for sites and paths on the learned potential PET-MAD-S v1.6.0 (65 atoms): 181 s on 8 vCPUs (Intel Xeon).", "PBEsol single points that steer the search in the DFT code, 2 runs (65 atoms): 75 to 116 s each on 16 vCPUs (AMD EPYC, Intel Xeon).", "search for sites and paths on the learned potential PET-OMAD-S v1.0.0, corrected to the DFT points so far, 2 runs (65 atoms): 92 to 249 s each on 8 vCPUs (AMD EPYC, Intel Xeon).", "PBEsol points that settle a minimum, and its search for lower states, in the DFT code, 2 runs (65 atoms): 255 to 406 s each on 16 vCPUs (AMD EPYC).", "PBEsol points that settle a saddle, and its search for lower states, in the DFT code (65 atoms): 360 s on 16 vCPUs (Intel Xeon).", "PBEsol single point of a clean slab, with the search for lower states, in the DFT code (64 atoms): 229 s on 16 vCPUs (AMD EPYC).", "PBEsol states of a free atom in the DFT code (1 atoms): 10 s on 8 vCPUs (AMD EPYC).", "PBEsol single points for the adatom's vibrations in the DFT code, 2 runs (65 atoms): 130 to 131 s each on 16 vCPUs (AMD EPYC).", "r²SCAN+rVV10 single point of a clean slab, with the search for lower states, in the DFT code (64 atoms): 250 s on 16 vCPUs (AMD EPYC).", "r²SCAN+rVV10 states of a free atom in the DFT code (1 atoms): 21 s on 8 vCPUs (AMD EPYC).", "r²SCAN+rVV10 points that settle a minimum, and its search for lower states, in the DFT code, 2 runs (65 atoms): 401 to 429 s each on 16 vCPUs (AMD EPYC, Intel Xeon).", "r²SCAN+rVV10 points that settle a saddle, and its search for lower states, in the DFT code (65 atoms): 1,249 s on 16 vCPUs (Intel Xeon).", "RPBE relaxation of a bulk metal in the DFT code (1 atoms): 12 s on 8 vCPUs (AMD EPYC).", "RPBE relaxation of a clean slab, 2 runs (64 atoms): 30 to 203 s each on 16 vCPUs (AMD EPYC).", "RPBE single point of a clean slab, with the search for lower states, in the DFT code (64 atoms): 193 s on 16 vCPUs (AMD EPYC).", "RPBE states of a free atom in the DFT code (1 atoms): 9 s on 8 vCPUs (AMD EPYC).", "RPBE points that settle a minimum, and its search for lower states, in the DFT code, 2 runs (65 atoms): 339 to 465 s each on 16 vCPUs (AMD EPYC, Intel Xeon).", "RPBE points that settle a saddle, and its search for lower states, in the DFT code (65 atoms): 660 s on 16 vCPUs (Intel Xeon)."]}